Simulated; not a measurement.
{"property": "adsorption energy", "adsorbate": "SiMe2(OMe)2", "adsorbate_name": "dimethoxydimethylsilane", "adsorbate_formula": "C4H12O2Si", "surface": "α-cristobalite SiO₂(101) with 4.9 single silanols per nm²", "series": ["Adsorption of the methoxysilanes on α-cristobalite SiO₂(101) with 4.9 single silanols per nm², changing the number of methoxy groups", "Adsorption of SiMe2(OMe)2 on the metals, nitrides and oxides that meet in selective deposition, changing the surface"], "definition": "The energy of the slab with one adsorbate, less those of the relaxed clean slab and the free adsorbate, so that a negative one means binding. It has no zero-point, thermal or spin–orbit term.", "method": "Plane-wave PAW DFT, with a dipole correction and Gaussian smearing of 0.01 eV, extrapolated to none. r²SCAN+rVV10 relaxed the slabs at a cutoff of 570 eV with the Γ point. rev-vdW-DF2, RPBE-D3, HSE06-D3 and ωB97M-V are self-consistent single points on those structures, at 510 eV (570 for ωB97M-V). D3 is the dftd3 library's, with zero damping for RPBE and Becke–Johnson damping for HSE06. The free adsorbate is in a box, at Γ, relaxed from a conformer that the learned potential OrbMol chose. The DFT code's cutoffs are the middle of a smooth edge, and its single points have its search for lower electronic states. The slab's runs have no spin, and that with the adsorbate was tested for a magnetic state.", "slab": "The slab was cut from the bulk crystal, with two sheets of tetrahedra. Its lowest layers are held at the bulk's places, and their cut bonds are capped with H. Its top was annealed with the learned potential PET-MAD-S 1.6, and r²SCAN+rVV10 then chose among several forms. Its cell has 64 O, 32 Si and 16 H, and one adsorbate on one side, which is 0.61 per nm².", "search": "The learned potential PET-MAD with D3 and another learned potential proposed poses from 240 starts and 48 further moves. DFT took a few steps in 10 trials, and went on to relax 3. The search was for the whole molecule, and didn't look for its reactions, whose products may lie much lower. Starts were put in contact, so a barrier may lie between the gas and a structure here.", "known_errors": "Against 14 measured energies of small molecules on hydroxylated silica, r²SCAN+rVV10 failed our check. It missed them by 0.51 eV on average (95% of their mean), mostly binding too strongly, and changes between like cases by 0.30 eV (326%). The other methods' errors in the energies were 83% in rev-vdW-DF2, 78% in RPBE-D3, 101% in HSE06-D3 and 93% in ωB97M-V. All but one of those cases set a powder against the best site of a small patch of glass, which has deep hollows and strained Si. They leave out additions across a Si–O bond, by a rule made after the first results. On quartz, the one crystal, r²SCAN+rVV10's error was 5%. None of those adsorbates had Si. In 76 adsorptions of molecules on silicon and, less often, its oxide and nitride, mostly weak ones, the mean differences from our values corrected to CCSD(T) were 8% (0.05 eV) for r²SCAN+rVV10, 10% for rev-vdW-DF2, 12% for ωB97M-V, 15% for RPBE-D3 and 17% for HSE06-D3. In 70 random cases, two searches that were at least as thorough as this one differed by over 0.05 eV in five (by up to 1.2 eV, or about 50%), and in a sixth only one of them found a minimum with the molecule whole. So a lower structure is missed in a few per cent or more. In 25 cases, 1.3 to 2 times the area moved the energy by 0.02 eV on average (1%), and 0.19 at most. In 27 cases on nine crystalline faces, a slab half as thick again moved it by 0.01 eV on average (1%) and 0.08 at most, but on rutile TiO₂(110) the thickness moved it by up to 0.3 eV (12%).", "adsorption_energy_eV": {"r²SCAN+rVV10": -1.06, "rev-vdW-DF2": -0.97, "RPBE-D3": -0.93, "HSE06-D3": -1.1, "ωB97M-V": -1.06}, "agreement": "The 5 functionals agree on the sign. They span 0.17 eV, or 16% of r²SCAN+rVV10's value.", "log10_of_the_desorption_rate_per_s": {"about": "Only an estimate, which takes the binding energy for the barrier. Its prefactor of 1e16 per second is assumed, and could be off by two or three powers of ten. Each 0.1 eV of error in the energy is about another, and r²SCAN+rVV10 mostly binds too strongly, so the true rate is probably higher, and may lie outside the range. A reaction may come first.", "150 °C": {"r²SCAN+rVV10": 3, "range_over_the_functionals": [3, 5]}, "300 °C": {"r²SCAN+rVV10": 7, "range_over_the_functionals": [6, 8]}}, "in_r²SCAN+rVV10": {"geometry": {"about": "A bond here is a distance within 0.4 Å of the sum of two covalent radii, or 0.3 Å with H.", "binding": "No atom of it is within bonding distance of the surface. It accepts 2 hydrogen bonds.", "hydrogen_bonds_ang": [{"surface O–H···O": 1.72}, {"surface O–H···O": 1.78}], "height_of_its_lowest_C_over_the_outermost_O_ang": 1.05, "its_most_changed_bonds_free_and_adsorbed_ang": {"C–O": [[1.417, 1.434], [1.417, 1.434]], "Si–O": [[1.646, 1.661], [1.646, 1.653]], "Si–C": [[1.853, 1.842], [1.853, 1.855]]}, "largest_move_in_the_slab_but_for_H_ang": {"O": 0.4}, "shortest_distance_to_its_periodic_images_ang": 7.64}, "parts_of_the_energy_eV": {"straining_the_slab": 0.23, "straining_the_adsorbate": 0.14, "joining_the_two_in_those_shapes": -1.43}, "rVV10's_term_within_the_whole_eV": -0.38, "bader_charges_e": {"net_on_the_adsorbate's_atoms": 0.06, "at_its_closest_bonds_before_and_after": {"surface H (which had bonds to 1 O)": [0.62, 0.65], "adsorbate O (which had bonds to 1 C and 1 Si)": [-1.41, -1.42]}}, "dipole_of_the_free_adsorbate_debye": 0.3, "shift_of_the_vacuum_level_on_adsorption_eV": -0.59, "other_relaxed_structures": [{"binding": "No atom of it is within bonding distance of the surface. It accepts 3 hydrogen bonds.", "energy_from_the_same_zero_eV": -0.95}], "structure": {"about": "In Å, from the slab's nearest atom, with z along the outward normal.", "cell_ang": [[12.857, 0.0, 0.0], [-2.052, 12.692, 0.0], [0.0, 0.0, 29.0]], "adsorbate": ["Si -2.24 0.52 1.88", "C -2.89 -0.44 3.33", "H -2.07 -0.86 3.92", "H -3.47 0.21 3.99", "H -3.53 -1.26 3.03", "C -1.13 1.94 2.28", "H -1.60 2.60 3.00", "H -0.91 2.53 1.39", "H -0.19 1.60 2.70", "C -1.52 -1.93 0.87", "O -1.37 -0.50 0.91", "H -0.99 -2.30 0.00", "H -2.57 -2.21 0.78", "H -1.10 -2.38 1.77", "C -4.78 0.59 0.82", "O -3.50 1.20 1.06", "H -5.08 0.79 -0.20", "H -5.52 1.03 1.50", "H -4.74 -0.49 0.98"], "nearest_atoms_of_the_slab": ["H 0.00 0.00 0.00", "H -3.18 2.68 0.12", "H 0.84 2.57 -0.21", "O 0.67 3.52 -0.22", "O -4.90 -2.86 -0.26", "O 0.71 0.24 -0.64", "O -2.99 3.31 -0.61", "O -4.58 2.20 -2.49", "O -3.37 -1.14 -1.62", "O -7.05 2.12 -1.61", "O -0.88 -0.96 -2.45", "O 0.35 -4.25 -1.58", "O -5.95 -1.27 -2.04", "H -4.75 -3.82 -0.24", "Si -4.64 -2.14 -1.70", "Si 0.63 -0.51 -2.07", "O -2.22 -4.41 -2.05", "O 1.49 -1.89 -2.10", "Si -3.07 2.62 -2.07", "O -8.38 0.45 -0.16", "Si -6.04 2.88 -2.60", "Si -0.90 -5.27 -1.68", "O -2.23 1.23 -2.12", "Si -2.35 -0.32 -2.58", "Si -8.31 1.10 -1.64", "Si 1.39 -3.44 -2.54", "O -1.26 -5.97 -0.25", "H -7.43 -2.89 -0.25"]}}, "orbital_levels_from_the_vacuum_eV": {"about": "A thin slab's edges differ from a thick crystal's, and may be those of either face. An empty level within 1.2 eV of the vacuum is left out.", "r²SCAN+rVV10": {"clean_slab_over_the_whole_zone": {"highest_filled": -8.31, "lowest_empty": -1.59}, "free_adsorbate": {"highest_filled": -6.64}, "with_the_adsorbate_on_the_mesh": {"highest_filled": -7.15, "shares_of_those_on_the_adsorbate": [0.96]}}, "HSE06": {"clean_slab_over_the_whole_zone": {"highest_filled": -9.17, "lowest_empty": -1.4}, "free_adsorbate": {"highest_filled": -7.46}, "with_the_adsorbate_on_the_mesh": {"highest_filled": -7.98, "shares_of_those_on_the_adsorbate": [0.96]}}}, "runs_below": "They are those on the slab with its adsorbate, and any that ran out of memory. The references' had like inputs, and are left out with their warnings. The first steps were stopped after six on purpose, which the DFT code can call a failure.", "run_times": ["relaxations with a learned potential, and not DFT (131 atoms): 51 s on one shared H100.", "search for poses with the learned potential PET-MAD-S 1.6.0 and D3 (131 atoms): 2,339 s on 16 vCPUs (AMD EPYC).", "r²SCAN+rVV10 first steps from several poses in the DFT code, 3 runs (131 atoms): 192 to 1,061 s each on 8 vCPUs (AMD EPYC, Intel Xeon).", "r²SCAN+rVV10 relaxation, 3 runs (131 atoms): 44 to 601 s each on 8 vCPUs (AMD EPYC).", "r²SCAN+rVV10 single point, 2 runs (131 atoms): 145 to 215 s each on 8 vCPUs (AMD EPYC).", "rev-vdW-DF2 and RPBE single points (131 atoms): 63 s on 8 vCPUs (AMD EPYC).", "HSE06 single point (131 atoms): 15 s on one H200.", "ωB97M-V single point (131 atoms): 23 s on one H200."]}